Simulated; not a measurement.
{"formula": "La2Pd6B", "space_group": "P-3m1", "property": "optical response and colour of a metal", "method": {"name": "r²SCAN", "program": "dft", "known_error": "In our tests on 21 metals, its reflectance near 633 nm missed the measured one by 4 percentage points in the median, but by 19 to 28 in copper, TiN and AuAl₂, and in an earlier test by 38 in VN."}, "notes": ["The spectrum is that of independent particles, without local fields or spin–orbit coupling. The free electrons' damping isn't calculated, but taken as 0.1 eV. The transitions between bands are smeared by 0.1 eV, and their lifetimes, which would smooth peaks and dips, are left out.", "A reflectance is a flat surface's at normal incidence, and the colour is that of its mirror reflection in daylight. They and ε are means over polarisations. The film is free-standing and has that mean ε, and the sunlight is AM1.5G. The sphere is far smaller than the wavelength, and a value for a range is a mean over photon energy. The dip is the lowest clear local minimum from 390 to 750 nm, and its place is only rough.", "r²SCAN misplaces the f levels of La, so the transitions from or to them are unreliable.", "The lowest plasmon is taken as the first energy at which ε₁ rises through zero with an ε₂ under 2, or under 5 if that zero is sharp. The strongest peak of energy loss can lie far higher. Over 8 eV ε₁ often grazes zero, so the plasmon can be many eV wide, and another zero could have counted. Its energy hasn't been tested against measurement."], "caution": "The crystal's structure or ground state is in some doubt; see the notes after the results.", "structure": {"cell": {"a": 5.863, "c": 5.362}, "sites": [["La", "2d", "1/3", "2/3", 0.2321], ["Pd", "6i", 0.1623, 0.8377, 0.7366], ["B", "1a", 0, 0, 0]], "relaxed_in": "r²SCAN", "starting_structure": "a calculated one from the Alexandria database"}, "values": {"unscreened_plasma_energy_of_free_electrons_eV": 3.34, "least_unscreened_plasma_energy_over_polarisations_eV": 3.08, "polarisation_of_plasmon_and_onset": "along c", "lowest_plasmon_eV": 9.83, "interband_onset_eV": null, "reflectance_percent": {"450 nm": 46, "550 nm": 51, "633 nm": 46, "650 nm": 45}, "permittivity_at_633_nm": {"ε1": 12, "ε2": 15}, "dip_in_reflectance": {"wavelength_nm": 420, "reflectance_percent": 45}, "interband_ε2": {"0.5 eV": 16, "0.75 eV": 19, "1 eV": 23, "1.25 eV": 19, "1.5 eV": 18, "2 eV": 16, "3 eV": 16, "5 eV": 10}, "colour_CIELAB": {"L*": 76, "a*": -4, "b*": 4, "C*": 5}, "sunlight_absorbed_by_an_opaque_piece_percent": 51, "daylight_through_a_10_nm_film_percent": 23, "width_of_hyperbolic_range_eV": 0.0, "absorption_of_a_small_sphere_in_water_um2_per_um3": {"400 to 700 nm": 12, "700 to 1350 nm": 4.7}, "mean_interband_ε2_from_800_to_2500_nm": 19}, "ground_state": {"method": "r²SCAN", "program": "dft", "energy_above_hull_meV_per_atom": 51, "magnetic_order": "none"}, "notes_on_the_results": {"notes": ["The free electrons' plasma energy is 3.34 eV (3.1 across c and 3.8 along c). The plasmon is given for light polarised along c, where the crystal conducts best. That polarisation's ε₁ first rises through zero at 0.58 eV, but with an ε₂ of 31 that is too damped to count as a plasmon. The lowest zero that is sharp, or has little loss, is the plasmon at 9.83 eV.", "Up to 8 eV, the mean ε₂ of the transitions between bands has local peaks of 24 at 1.0 eV and 21 at 2.2 eV. For light polarised along c, the ε₂ of the transitions between bands is already over 1 at 0.3 eV, the lowest energy that is looked at, so no onset is given. A clear window, in which it stays under 1 just above the plasmon, is looked for only where the plasmon lies under 5 eV.", "The absorption of a small sphere of it in water has no strong, clear peak between 0.5 and 5 eV, but rises to 55 μm² per μm³ by 5 eV. The sphere's plasmon needs ε₁ near −3.5 and a small ε₂.", "From 0.95 eV to 1.40 eV, ε₁ is negative for one polarisation and positive for another, and that is the widest of several such stretches. But to count as hyperbolic it has to be larger in size than ε₂ in both, and no such range is 0.05 eV wide. Within that stretch it comes nearest at 1.28 eV, where ε is 15 + 17i across c and −6.1 + 24i along c.", "The remaining notes are on the crystal's structure and ground state.", "Another structure of this formula, one from Alexandria in space group R-3m, lies 42 meV per atom below the crystal."]}, "run_times": {"this_property": ["r²SCAN single point with independent-particle optics (9 atoms, 486 k-points, 170 bands, k·p interpolation between the k-points): 1.9 min on 4 vCPUs (AMD EPYC)."]}}